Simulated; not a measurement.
{"formula": "Sc2GaSn", "space_group": "P2_1/m", "property": "plasma frequency and Fermi velocity", "method": {"name": "r²SCAN", "program": "The DFT code and BoltzTraP2 26.3.1", "known_error": "In our tests on 28 metals, its plasma frequencies missed the measured ones by 13% in the median and were mostly too high, most of all in the magnets Fe and FeSn, at 1.7 and 2.6 times the measured."}, "notes": ["BoltzTraP2 interpolated the bands from 872 irreducible k-points. The sums over the Fermi surface are at 300 K, without spin–orbit coupling. The plasma frequency is Drude's, unscreened. All electrons are taken to have one mean free path λ, which isn't calculated. Correlations that make electrons heavier are left out."], "values": {"plasma_frequency_eV": 3.48, "rms_fermi_velocity_1e5_m_per_s": 3.89, "resistivity_times_mean_free_path_1e-16_ohm_m2": 16.5, "lowest_plasma_frequency_eV": 2.34, "highest_plasma_frequency_eV": 4.7, "resistivity_times_mean_free_path_along_best_axis_1e-16_ohm_m2": 9.04, "resistivity_times_mean_free_path_along_worst_axis_1e-16_ohm_m2": 37.3}, "structure": {"cell": {"a": 5.655, "b": 3.965, "c": 8.173, "beta": 107.72}, "sites": [["Sc", "2e", 0.1874, 0.25, 0.4268], ["Sc", "2e", 0.7212, 0.25, 0.94], ["Ga", "2e", 0.114, 0.25, 0.7935], ["Sn", "2e", 0.6127, 0.25, 0.2909]], "relaxed_in": "r²SCAN", "starting_structure": "a calculated one from the Alexandria database"}, "ground_state": {"method": "r²SCAN", "program": "dft", "energy_above_hull_meV_per_atom": 26, "magnetic_order": "none"}, "notes_on_the_results": {"notes": ["The plasma frequency is 4.70 eV along b, 2.95 at 5° from a and 2.34 at 5° from the normal to the ab plane, with a root mean square of 3.48. On their own k-mesh, these sums have 0.67 states per eV and atom at the Fermi level.", "The resistivity times λ is 9.04 × 10⁻¹⁶ Ω m² along b, 22.8 at 4° from a and 37.3 at 4° from the normal to the ab plane, with a harmonic mean of 16.5."]}, "run_times": {"this_property": ["r²SCAN single point with band energies, 5 runs (8 atoms, 240 k-points): from 8 s (bands at 126 k-points) to 17 s (bands at 872 k-points) on 16 vCPUs (AMD EPYC), summing to 66 s.", "BoltzTraP2, band interpolation and Boltzmann transport, 3 runs (8 atoms, 6 bands): from 3 s (126 irreducible k-points) to 5 s (872 irreducible k-points) on 4 vCPUs (AMD EPYC), summing to 11 s.", "Together these used 18 vCPU-minutes."]}}